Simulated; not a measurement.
{"material": "amorphous Hf₈₇Si₁₃ oxide", "family": "amorphous high-κ oxides", "design": {"base": "Hf", "second": "Si", "second_percent": 13, "third": null, "third_percent": 0, "fourth": null, "fourth_percent": 0, "nitrogen": 0}, "nominal_atomic_percent": {"Hf": 29.0, "O": 66.67, "Si": 4.33}, "method": "One cell of this glass, which learned potentials quenched from the melt and DFT then relaxed. One cell's values scatter about the glass's. Springs kept the hot anions from pairing. So fast a quench leaves more disorder than a real glass has, and the composition may really crystallise or unmix. VASP then calculated the cells in r²SCAN+rVV10 at one k-point, without spin. A cell counts as relaxed if no force is over 0.15 eV/Å. A learned potential proposes how the ions follow a strain or a field, and directions in which it slides are pinned. That can leave one cell's modulus a fifth too high. The moduli are Voigt's averages, an upper bound. Neighbours are counted within 1.32 times the cation's usual distance to its three nearest anions, and their means are over the cations. The mean bond length averages each kind of bond's median. The formation energy is from the elements' crystals and molecules, whose runs had their own cutoff and k-meshes, with no correction. The electrons' responses are plain r²SCAN's. The spectrum is of independent electrons on a finer mesh, with the empty bands raised by HSE06's shift. Tauc's line is fitted where α is 30,000 to 200,000 per cm, and no gap is given where it ends well below the cells' lowest transitions. The index is at 633 nm, from ε∞ in a finite field, with that spectrum's dispersion.", "check_against_measurements": {"summary": "Against measurements on dense films and bulk glasses of oxides and oxynitrides, this method's mean error, and its root-mean-square error in a change, were: density 1% low and 5% (45 cases); Young's modulus 18% low and 21% (29 cases); index 1% high and 3% (34 cases); dielectric constant κ 3% low and 37% (76 cases); Tauc gap 13% low and 23% (31 cases, and 1 with no value). Over amorphous materials of all sorts, they were 1% high and 2% for 50 bond lengths, and 1% high and 13% for 53 coordination numbers. No formation energy or thermal conductivity was compared.", "properties": {"density": {"bar": "met", "least_change_taken_as_resolved": "12%"}, "Young's modulus": {"bar": "missed, with an error in a change of 21% (23% among films), against a bar of 11% and 64% for predicting no change", "least_change_taken_as_resolved": "26%"}, "refractive index": {"bar": "missed, with an error in a change of 4.1% among films, against a bar of 3.5% and 19% for predicting no change", "least_change_taken_as_resolved": "7%"}, "dielectric constant κ": {"bar": "missed, with an error in a change of 37% (45% among films), against a bar of 15% and 90% for predicting no change", "least_change_taken_as_resolved": "57%"}, "Tauc gap": {"bar": "missed, with an error in a change of 23%, against a bar of 9% and 39% for predicting no change", "least_change_taken_as_resolved": "26%"}, "mean bond length": {"bar": "missed, with an error in a change of 2.7% among films, against a bar of 2% and 22% for predicting no change", "least_change_taken_as_resolved": "4%"}, "mean coordination number": {"bar": "missed, with an error in a change of 13% (15% among films), against a bar of 10% and 69% for predicting no change", "least_change_taken_as_resolved": "17%"}}}, "atoms_in_the_cell": {"Hf": 29, "O": 68, "Si": 5}, "density_g_per_cm3": 8.394, "youngs_modulus_gpa": 134.284, "mean_coordination": 6.0, "mean_bond_length_angstrom": 2.069, "formation_energy_ev_per_atom": -3.599, "bulk_modulus_gpa": 121.604, "shear_modulus_gpa": 51.021, "failures": [], "structure_from_the_learned_potential": {"cubic_cell_side_angstrom": 10.832, "positions_angstrom": {"Hf": [[5.306, 8.251, 5.344], [7.65, 9.551, 2.912], [8.296, 3.092, 4.047], [0.134, 7.214, 6.993], [2.457, 2.046, 2.617], [2.484, 9.641, 6.204], [10.633, 2.942, 10.557], [5.571, 0.76, 4.886], [0.204, 10.57, 0.782], [3.403, 5.984, 6.807], [0.21, 10.644, 8.347], [1.887, 6.92, 0.854], [7.012, 3.184, 0.307], [2.939, 9.576, 2.538], [10.771, 0.736, 5.19], [3.308, 3.219, 10.569], [3.026, 9.566, 9.895], [2.317, 6.774, 4.112], [8.799, 2.645, 7.87], [6.621, 8.811, 10.137], [10.481, 8.73, 3.674], [5.118, 0.968, 8.052], [7.779, 6.914, 7.844], [4.695, 6.09, 10.186], [8.773, 6.231, 4.702], [2.801, 2.952, 5.585], [5.361, 4.473, 4.128], [5.455, 0.597, 1.483], [8.135, 9.939, 6.486]], "O": [[4.38, 6.373, 4.738], [3.406, 8.731, 4.403], [8.644, 7.749, 3.437], [7.248, 5.036, 4.501], [5.401, 4.238, 10.639], [6.784, 0.595, 6.794], [10.215, 9.068, 7.066], [1.277, 5.756, 2.561], [9.687, 1.734, 3.915], [4.996, 10.032, 9.219], [7.623, 9.061, 8.302], [6.248, 2.766, 8.107], [2.061, 7.546, 6.11], [1.815, 1.555, 4.625], [9.663, 9.666, 2.044], [3.561, 7.364, 2.259], [3.219, 7.513, 10.026], [4.12, 10.026, 0.934], [1.353, 8.161, 2.8], [1.042, 3.328, 3.15], [4.24, 1.699, 6.314], [9.686, 7.106, 8.748], [4.156, 2.204, 1.329], [4.476, 10.077, 6.234], [1.717, 2.517, 0.765], [1.514, 3.734, 9.533], [6.209, 7.048, 9.169], [8.534, 3.273, 9.932], [4.349, 4.946, 8.438], [10.244, 9.433, 9.974], [1.465, 5.771, 7.848], [3.817, 1.91, 9.164], [3.767, 3.257, 3.784], [6.964, 5.106, 7.61], [10.828, 7.061, 4.844], [2.33, 5.066, 5.27], [9.461, 0.685, 6.862], [3.038, 5.259, 0.309], [5.419, 5.522, 2.427], [7.351, 7.659, 6.002], [10.269, 1.592, 8.928], [10.069, 1.379, 0.769], [1.354, 0.422, 6.829], [7.441, 3.27, 2.184], [6.368, 1.396, 10.736], [6.74, 0.564, 3.064], [0.061, 7.048, 0.183], [2.002, 9.178, 8.138], [9.211, 10.053, 4.657], [9.721, 4.748, 3.619], [4.606, 7.497, 7.04], [10.178, 4.11, 8.306], [6.682, 9.791, 4.903], [0.985, 9.856, 4.735], [6.314, 2.62, 4.61], [6.828, 9.812, 1.085], [1.561, 0.198, 2.276], [9.336, 6.118, 6.604], [8.741, 3.22, 6.043], [4.119, 0.37, 3.344], [8.292, 7.874, 10.773], [5.605, 7.418, 0.675], [1.873, 9.008, 0.678], [10.384, 4.351, 1.113], [1.501, 0.146, 9.951], [5.954, 8.136, 3.198], [4.759, 4.31, 6.217], [1.486, 3.241, 6.999]], "Si": [[9.777, 7.865, 10.194], [0.173, 4.519, 2.581], [0.931, 4.226, 8.115], [5.202, 7.087, 2.21], [5.652, 4.2, 7.63]]}}, "structure_relaxed_by_dft": {"cubic_cell_side_angstrom": 10.821, "positions_angstrom": {"Hf": [[5.306, 8.245, 5.343], [7.653, 9.543, 2.908], [8.294, 3.086, 4.027], [0.138, 7.214, 6.997], [2.453, 2.036, 2.606], [2.473, 9.646, 6.187], [10.619, 2.944, 10.552], [5.569, 0.768, 4.878], [0.206, 10.561, 0.786], [3.406, 5.978, 6.792], [0.207, 10.639, 8.341], [1.884, 6.914, 0.862], [6.995, 3.191, 0.291], [2.941, 9.567, 2.539], [10.749, 0.75, 5.182], [3.299, 3.216, 10.552], [3.02, 9.556, 9.888], [2.309, 6.775, 4.118], [8.788, 2.64, 7.863], [6.6, 8.798, 10.132], [10.47, 8.717, 3.68], [5.103, 0.945, 8.024], [7.775, 6.902, 7.834], [4.684, 6.088, 10.164], [8.763, 6.224, 4.708], [2.793, 2.946, 5.558], [5.358, 4.463, 4.118], [5.461, 0.6, 1.482], [8.132, 9.924, 6.483]], "O": [[4.38, 6.371, 4.739], [3.407, 8.732, 4.409], [8.629, 7.75, 3.451], [7.245, 5.018, 4.493], [5.37, 4.23, 10.617], [6.779, 0.594, 6.802], [10.191, 9.065, 7.061], [1.264, 5.769, 2.576], [9.694, 1.731, 3.867], [4.984, 10.012, 9.211], [7.605, 9.034, 8.287], [6.233, 2.754, 8.101], [2.071, 7.549, 6.112], [1.816, 1.531, 4.612], [9.657, 9.654, 2.048], [3.551, 7.365, 2.264], [3.204, 7.504, 10.004], [4.112, 10.027, 0.924], [1.354, 8.168, 2.804], [1.068, 3.337, 3.167], [4.235, 1.696, 6.293], [9.686, 7.096, 8.748], [4.146, 2.189, 1.314], [4.47, 10.071, 6.253], [1.705, 2.509, 0.763], [1.514, 3.732, 9.522], [6.225, 7.013, 9.179], [8.531, 3.283, 9.919], [4.339, 4.936, 8.42], [10.241, 9.418, 9.965], [1.466, 5.765, 7.83], [3.811, 1.9, 9.145], [3.78, 3.234, 3.768], [6.959, 5.09, 7.578], [0.001, 7.056, 4.85], [2.332, 5.062, 5.249], [9.445, 0.68, 6.866], [3.026, 5.254, 0.314], [5.423, 5.527, 2.421], [7.352, 7.633, 5.983], [10.262, 1.601, 8.922], [10.047, 1.376, 0.763], [1.344, 0.434, 6.821], [7.388, 3.266, 2.182], [6.378, 1.39, 10.721], [6.742, 0.565, 3.072], [0.051, 7.044, 0.21], [1.983, 9.181, 8.127], [9.205, 10.053, 4.656], [9.713, 4.738, 3.626], [4.638, 7.47, 7.043], [10.164, 4.109, 8.278], [6.677, 9.783, 4.909], [0.977, 9.851, 4.735], [6.322, 2.616, 4.621], [6.818, 9.805, 1.088], [1.56, 0.193, 2.273], [9.331, 6.116, 6.606], [8.767, 3.188, 6.018], [4.126, 0.366, 3.339], [8.274, 7.873, 10.773], [5.571, 7.435, 0.666], [1.875, 8.997, 0.681], [10.377, 4.349, 1.125], [1.495, 0.148, 9.951], [5.939, 8.143, 3.196], [4.748, 4.298, 6.199], [1.503, 3.24, 6.991]], "Si": [[9.762, 7.854, 10.198], [0.179, 4.518, 2.593], [0.93, 4.223, 8.103], [5.193, 7.091, 2.206], [5.644, 4.185, 7.611]]}}, "run_times": ["melt and quench on the learned potential PET-MAD-S 1.6 (with VASP's single points, to correct its pressure), 6 runs (99 to 102 atoms): 3,299 to 7,846 s each on 4 vCPUs (AMD EPYC, Intel Xeon).", "r²SCAN+rVV10 relaxation in VASP, 6 runs (99 to 102 atoms): 262 to 2,889 s each on 16 vCPUs (AMD EPYC, Intel Xeon).", "r²SCAN response to a field in VASP, 4 runs (99 to 102 atoms): 1,080 to 2,106 s each on 16 vCPUs (AMD EPYC, Intel Xeon).", "r²SCAN+rVV10 force constants in VASP, 4 runs (99 to 102 atoms): 465 to 828 s each on 16 vCPUs (AMD EPYC, Intel Xeon).", "r²SCAN+rVV10 elastic constants in VASP, 6 runs (99 to 102 atoms): 821 to 1,371 s each on 16 vCPUs (AMD EPYC, Intel Xeon).", "HSE06 levels in VASP, 4 runs (99 to 102 atoms): 120 to 216 s each on 16 vCPUs (AMD EPYC, Intel Xeon).", "r²SCAN optical spectrum in VASP, 4 runs (99 to 102 atoms): 606 to 783 s each on 16 vCPUs (AMD EPYC, Intel Xeon)."]}